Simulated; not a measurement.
{"formula": "Sr2YBiO6", "space_group": "P2_1/c", "property": "phonon spectrum", "method": {"name": "harmonic phonons by finite displacements in r²SCAN", "program": "The DFT code for the forces and phonopy 4.13 for the interpolation, with our own scripts for the force constants and sums", "known_error": "In our tests of r²SCAN on insulators without moments, the highest optical frequency at Γ, without any longitudinal shift, was typically 1.3% from the measured one (91 crystals) and the entropy at 298 K 1.2% (62), with nine in ten within about 6 and 4%, but one soft polar mode was 30% too low."}, "notes": ["The force constants are from frozen waves at 8 distinct wavevectors, on a superlattice that is at least 11 Å across.", "The LO–TO splitting is from Born charges and ε∞ found by perturbation theory with r²SCAN.", "The sums over the modes are given whether or not the crystal survives to each temperature, and leave out anharmonicity and thermal expansion.", "An instability between the calculated wavevectors could be missed, as could a weak one to a uniform strain.", "The Debye temperature is that of a Debye spectrum with the same mean frequency, and can lie far from the usual one, which rests on the sound waves.", "The dispersion's lines are in the reciprocal axes of the conventional cell, and run from Γ up to the wave that doubles the primitive cell. A point with * is interpolated, which is least sure for the lowest branches, and can make a real mode imaginary. At ζ = 0 the longitudinal modes have their shift for that direction.", "Wavevectors q are in the reciprocal axes of the conventional cell.", "The vibrations are calculated without spin–orbit coupling, which can shift them with such heavy atoms.", "The remaining notes are on the crystal's structure and ground state.", "The gap in r²SCAN is typically 20 to 30% too narrow, by our tests."], "caution": "The crystal's structure or ground state is in some doubt; see the notes after the results.", "values": {"has_imaginary_modes": false, "highest_frequency_cm-1": 666, "optical_frequencies_at_gamma_cm-1": [81, 91, 102, 104, 108, 110, 116, 116, 119, 122, 123, 135, 140, 144, 145, 155, 179, 179, 179, 198, 204, 210, 215, 216, 218, 226, 230, 234, 241, 260, 266, 266, 293, 299, 300, 308, 322, 325, 346, 349, 364, 371, 375, 407, 418, 507, 512, 512, 524, 524, 529, 534, 538, 544, 636, 662, 666], "frequencies_at_zone_boundary_cm-1": {"q = (0, 0, 1/2)": [58, 58, 62, 62, 92, 92, 104, 104, 107, 107, 122, 122, 129, 129, 136, 136, 154, 154, 166, 166, 184, 184, 188, 188, 214, 214, 223, 223, 234, 234, 238, 238, 268, 268, 278, 278, 302, 302, 317, 317, 353, 353, 366, 366, 392, 392, 406, 406, 509, 509, 514, 514, 527, 527, 541, 541, 639, 639, 665, 665], "q = (1/2, 1/2, 1/2)": [67, 67, 74, 74, 96, 96, 103, 103, 105, 105, 108, 108, 122, 122, 126, 126, 142, 142, 179, 179, 183, 183, 191, 191, 199, 199, 214, 214, 251, 251, 256, 256, 264, 264, 300, 300, 306, 306, 327, 327, 334, 334, 344, 344, 408, 408, 422, 422, 512, 512, 523, 523, 531, 531, 535, 535, 639, 639, 661, 661], "q = (0, 1/2, 1/2)": [73, 73, 76, 76, 88, 88, 88, 88, 108, 108, 110, 110, 145, 145, 155, 155, 156, 156, 162, 162, 177, 177, 200, 200, 210, 210, 218, 218, 232, 232, 251, 251, 254, 254, 295, 295, 316, 316, 330, 330, 337, 337, 352, 352, 397, 397, 406, 406, 488, 488, 497, 497, 541, 541, 549, 549, 647, 647, 663, 663], "q = (1/2, 0, 0)": [74, 76, 78, 81, 84, 85, 92, 97, 103, 104, 106, 117, 136, 142, 144, 147, 149, 155, 162, 164, 169, 183, 195, 196, 202, 209, 209, 215, 231, 235, 244, 250, 264, 267, 289, 290, 313, 315, 315, 318, 328, 336, 351, 357, 412, 414, 415, 415, 484, 489, 490, 495, 537, 543, 545, 547, 648, 649, 662, 663], "q = (1/2, 0, 1/2)": [76, 76, 77, 77, 89, 89, 97, 97, 104, 104, 110, 110, 134, 134, 144, 144, 150, 150, 153, 153, 185, 185, 196, 196, 201, 201, 218, 218, 238, 238, 243, 243, 270, 270, 284, 284, 315, 315, 319, 319, 330, 330, 353, 353, 409, 409, 422, 422, 487, 487, 515, 515, 529, 529, 543, 543, 646, 646, 662, 662], "q = (0, 1/2, 0)": [78, 78, 84, 84, 88, 88, 94, 94, 105, 105, 116, 116, 121, 121, 144, 144, 150, 150, 168, 168, 187, 187, 197, 197, 207, 207, 221, 221, 237, 237, 253, 253, 266, 266, 282, 282, 308, 308, 328, 328, 346, 346, 356, 356, 387, 387, 413, 413, 497, 497, 513, 513, 529, 529, 548, 548, 646, 646, 663, 663], "q = (1/2, 1/2, 0)": [81, 81, 81, 81, 91, 91, 96, 96, 102, 102, 106, 106, 122, 122, 124, 124, 152, 152, 172, 172, 179, 179, 194, 194, 209, 209, 216, 216, 249, 249, 259, 259, 278, 278, 289, 289, 303, 303, 318, 318, 340, 340, 344, 344, 412, 412, 417, 417, 499, 499, 527, 527, 530, 530, 537, 537, 644, 644, 660, 660]}, "dispersion_cm-1": {"(ζ, 0, 0)": {"ζ = 0": [0, 0, 0, 81, 93, 102, 107, 108, 110, 116, 116, 119, 122, 128, 135, 144, 145, 149, 155, 179, 179, 179, 198, 208, 212, 216, 218, 226, 229, 232, 241, 247, 260, 266, 266, 293, 300, 304, 310, 325, 346, 349, 364, 371, 375, 407, 409, 418, 507, 511, 512, 524, 524, 529, 538, 539, 636, 644, 662, 666], "ζ = 1/4*": [52, 55, 78, 87, 91, 92, 97, 98, 102, 106, 117, 120, 129, 134, 135, 138, 140, 151, 159, 160, 182, 186, 188, 206, 211, 219, 220, 227, 227, 230, 235, 253, 267, 268, 276, 291, 303, 304, 312, 323, 340, 344, 353, 366, 392, 410, 415, 418, 495, 496, 504, 508, 532, 539, 541, 541, 645, 645, 660, 666], "ζ = 1/2": [74, 76, 78, 81, 84, 85, 92, 97, 103, 104, 106, 117, 136, 142, 144, 147, 149, 155, 162, 164, 169, 183, 195, 196, 202, 209, 209, 215, 231, 235, 244, 250, 264, 267, 289, 290, 313, 315, 315, 318, 328, 336, 351, 357, 412, 414, 415, 415, 484, 489, 490, 495, 537, 543, 545, 547, 648, 649, 662, 663]}, "(0, ζ, 0)": {"ζ = 0": [0, 0, 0, 81, 91, 104, 104, 108, 110, 116, 116, 119, 123, 123, 135, 140, 144, 154, 155, 179, 179, 183, 198, 204, 210, 215, 218, 223, 226, 230, 234, 243, 260, 266, 293, 299, 300, 308, 322, 325, 345, 346, 364, 371, 375, 375, 407, 423, 507, 511, 512, 524, 524, 534, 537, 544, 636, 646, 662, 666], "ζ = 1/4*": [45, 47, 74, 89, 95, 96, 100, 104, 106, 113, 114, 115, 115, 129, 131, 140, 143, 150, 164, 175, 179, 186, 200, 201, 207, 210, 222, 225, 232, 237, 247, 248, 256, 262, 290, 291, 302, 314, 318, 333, 340, 343, 365, 369, 374, 382, 410, 419, 503, 504, 508, 520, 526, 533, 543, 547, 641, 646, 661, 666], "ζ = 1/2": [78, 78, 84, 84, 88, 88, 94, 94, 105, 105, 116, 116, 121, 121, 144, 144, 150, 150, 168, 168, 187, 187, 197, 197, 207, 207, 221, 221, 237, 237, 253, 253, 266, 266, 282, 282, 308, 308, 328, 328, 346, 346, 356, 356, 387, 387, 413, 413, 497, 497, 513, 513, 529, 529, 548, 548, 646, 646, 663, 663]}, "(0, 0, ζ)": {"ζ = 0": [0, 0, 0, 81, 96, 102, 105, 108, 110, 116, 116, 119, 122, 135, 138, 144, 144, 145, 155, 179, 179, 179, 198, 207, 213, 216, 218, 226, 227, 234, 241, 251, 260, 266, 266, 293, 300, 300, 321, 325, 346, 349, 364, 371, 375, 393, 407, 418, 507, 511, 512, 524, 525, 529, 538, 544, 636, 642, 662, 666], "ζ = 1/4*": [31, 33, 58, 76, 85, 96, 102, 102, 108, 118, 120, 124, 125, 137, 138, 139, 147, 149, 156, 175, 176, 179, 200, 204, 205, 219, 220, 228, 230, 232, 239, 244, 264, 267, 268, 291, 295, 304, 319, 321, 347, 354, 362, 372, 378, 397, 403, 415, 507, 511, 512, 520, 526, 529, 539, 543, 637, 641, 663, 666], "ζ = 1/2": [58, 58, 62, 62, 92, 92, 104, 104, 107, 107, 122, 122, 129, 129, 136, 136, 154, 154, 166, 166, 184, 184, 188, 188, 214, 214, 223, 223, 234, 234, 238, 238, 268, 268, 278, 278, 302, 302, 317, 317, 353, 353, 366, 366, 392, 392, 406, 406, 509, 509, 514, 514, 527, 527, 541, 541, 639, 639, 665, 665]}}, "density_of_states": {"bin_width_cm-1": 40, "percent_of_modes": [0, 4, 15, 11, 8, 10, 8, 8, 8, 2, 5, 0, 6, 7, 0, 0, 6]}, "mean_frequency_cm-1": 284, "mean_frequency_by_element_cm-1": {"Sr": 129, "Y": 201, "Bi": 166, "O": 368}, "debye_temperature_of_the_mean_frequency_K": 544, "widest_gap_cm-1": 86, "branch_groups": [{"branches": 48, "range_cm-1": [0, 423], "kinetic_energy_percent": {"O": 51, "Sr": 25, "Y": 12, "Bi": 12}}, {"branches": 8, "range_cm-1": [484, 550], "kinetic_energy_percent": {"O": 98}}, {"branches": 2, "range_cm-1": [636, 649], "kinetic_energy_percent": {"O": 96}}, {"branches": 2, "range_cm-1": [659, 666], "kinetic_energy_percent": {"O": 98}}], "zero_point_energy_meV_per_atom": 52.7, "vibrational_free_energy_meV_per_atom": {"50 K": 52, "100 K": 50, "200 K": 38, "298 K": 17, "600 K": -86, "1000 K": -280}, "vibrational_entropy_J_per_K_mol_atoms": {"50 K": 1.9, "100 K": 6.9, "200 K": 16.7, "298 K": 24.4, "600 K": 40.1, "1000 K": 52.4}, "isochoric_heat_capacity_J_per_K_mol_atoms": {"50 K": 4.3, "100 K": 10.5, "200 K": 17.6, "298 K": 20.8, "600 K": 23.7, "1000 K": 24.5}, "isochoric_specific_heat_at_298_K_J_per_g_K": 0.365, "mean_on_site_force_constant_N_per_m": {"Sr": 105, "Y": 248, "Bi": 486, "O": 152}, "rms_displacement_along_one_axis_at_298_K_Å": {"Sr": 0.088, "Y": 0.064, "Bi": 0.056, "O": 0.094}, "rms_displacement_along_one_axis_at_0_K_Å": {"Sr": 0.042, "Y": 0.034, "Bi": 0.026, "O": 0.061}, "rms_displacement_by_axis_at_298_K_Å": {"Sr": {"a": 0.087, "b": 0.086, "c": 0.089}, "Y": {"a": 0.065, "b": 0.063, "c": 0.065}, "Bi": {"a": 0.056, "b": 0.055, "c": 0.055}, "O": {"a": 0.092, "b": 0.094, "c": 0.095}}}, "structure": {"cell": {"a": 5.891, "b": 6.006, "c": 10.24, "beta": 124.98}, "sites": [["Sr", "4e", 0.2609, 0.0429, 0.75], ["Y", "2a", 0, 0, 0], ["Bi", "2d", 0.5, 0, 0.5], ["O", "4e", 0.1676, 0.0312, 0.2585], ["O", "4e", 0.2616, 0.7001, 0.047], ["O", "4e", 0.353, 0.2151, 0.0497]], "relaxed_in": "r²SCAN", "starting_structure": "a calculated one from the Alexandria database"}, "ground_state": {"method": "r²SCAN", "program": "dft", "energy_above_hull_meV_per_atom": 0, "magnetic_order": "none"}, "notes_on_the_results": {"notes": ["The optical frequencies at Γ are without the shift of the longitudinal modes, which takes none above the highest.", "The zone's boundary is listed only where a wave doubles the cell. The softest mode there has 36% of its kinetic energy on Bi, 31% on Sr, 17% on O and 16% on Y, and moves the atoms mostly along a.", "The remaining notes are on the crystal's structure and ground state.", "Learned potentials relaxed some other structures of this formula and put them higher, and DFT didn't calculate them, so one may still be lower."]}, "run_times": {"this_property": ["r²SCAN single point (20 atoms, 64 k-points): 20 s on 4 vCPUs (AMD EPYC).", "r²SCAN single point, 144 runs: from 8 s (20 atoms, 64 k-points) to 33 s (40 atoms, 32 k-points) on 16 vCPUs, summing to 48 min.", "r²SCAN DFPT permittivity and Born charges with their ground state (20 atoms, 60 k-points, further k-points of its own for the field's response): 20 s on 16 vCPUs (AMD EPYC).", "phonopy, phonon spectrum and thermal properties from given force constants (20 atoms): 7 s on 4 vCPUs (AMD EPYC).", "phonopy, phonon density of states from given force constants (20 atoms): 4 s on 4 vCPUs (AMD EPYC).", "phonopy, phonon dispersion from given force constants (20 atoms): 2 s on 4 vCPUs (AMD EPYC).", "Together these used 13 vCPU-hours."]}}